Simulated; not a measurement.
{"formula": "SrAg2Ga6", "space_group": "Immm", "property": "relaxed structure and formation energy", "method": {"name": "r²SCAN", "program": "dft", "known_error": "On alloys and other crystals with few anions or none in our tests, it missed measured formation enthalpies by 0.05 eV per atom and volumes by 1.5% on average. Its competing phases and elements may have used any of our builds. Put on one zero, their energies agreed within 0.13 meV per atom in nine of ten, but about one magnetic run in fifty ended in another state."}, "notes": ["A learned potential took the relaxation's first steps, and DFT finished it. No distortion of lower symmetry was looked for, except any that an order of spins or orbitals brings, so the crystal may be unstable against one.", "The hull is built from a list of measured and predicted phases of these elements, in the same method. Most of those were relaxed by a learned potential and then loosely by DFT, which in a few left the potential's cell as it was.", "In our tests the cohesive energies of 22 transition metals missed by 0.4 eV per atom on average, and a compound carries its elements' errors in proportion.", "The states at the Fermi level are averaged over about 0.1 eV.", "A label such as Ga1 counts that element's sites, in the structure's order.", "The formation energy is relative to fcc Sr (ferromagnetic in r²SCAN, unlike the real metal; the moments lower that metal by about 8 meV per Sr atom), fcc Ag and α-Ga.", "Our list of phases has no other structure of this formula, so none was compared."], "values": {"formation_energy_eV_per_atom": -0.17, "energy_above_hull_meV_per_atom": 100, "cohesive_energy_eV_per_atom": 2.9, "band_gap_eV": 0.0, "states_at_fermi_level_per_eV_per_atom": 0.32, "unenhanced_sommerfeld_coefficient_mJ_per_K2_per_mol_of_atoms": 0.76, "density_g_per_cm3": 6.45, "volume_Å3_per_atom": 20.63, "magnetic_order": "none", "dimensions_of_bonding": 3, "is_polar": false, "nearest_neighbours_Å": {"Ga–Ga": 2.5, "Ag–Ga": 2.62, "Sr–Ga": 3.24}, "neighbours": {"Sr": "12 Ga (4 at 3.24 and 8 at 3.46 Å)", "Ag": "10 Ga (2 at 2.62, 4 at 2.83 and 4 at 3.26 Å) and 1 Ag at 2.72 Å", "Ga1": "3 Ga (1 at 2.50 and 2 at 2.53 Å), 4 Ag at 2.83 Å and 2 Sr at 3.24 Å", "Ga2": "4 Ga (1 at 2.53, 2 at 2.63 and 1 at 2.82 Å), 3 Ag (1 at 2.62 and 2 at 3.26 Å) and 2 Sr at 3.46 Å"}, "shortest_distances_of_other_pairs_Å": {"Sr–Ag": 3.92}, "lowest_mixture_of_other_formulas": [{"formula": "SrGa4", "space_group": "I4/mmm", "share_of_atoms": 0.556, "formation_energy_eV_per_atom": -0.479, "structure_is_from": "the Materials Project"}, {"formula": "Ag3Ga", "space_group": "R3", "share_of_atoms": 0.296, "formation_energy_eV_per_atom": -0.014, "structure_is_by_analogy": true}, {"formula": "Ga", "share_of_atoms": 0.148}], "energy_above_that_mixture_meV_per_atom": 100}, "structure": {"cell": {"a": 4.3, "b": 7.348, "c": 11.755}, "sites": [["Sr", "2a", 0, 0, 0], ["Ag", "4j", 0.5, 0, 0.3842], ["Ga", "4h", 0, 0.1698, 0.5], ["Ga", "8l", 0, 0.3083, 0.3034]], "relaxed_in": "r²SCAN", "before_relaxation": {"source": "a calculated one from the Alexandria database", "space_group": "Immm", "cell": {"a": 4.323, "b": 7.406, "c": 11.991}, "sites": [["Sr", "2a", 0, 0, 0], ["Ag", "4j", 0.5, 0, 0.3842], ["Ga", "4h", 0, 0.1709, 0.5], ["Ga", "8l", 0, 0.3096, 0.3039]]}}, "notes_on_the_results": {"notes": ["No moments survive from a start with parallel spins."]}, "run_times": {"relaxation_and_ground_state": ["The learned potential PET-MAD, first guess at the structure, which DFT may not use (9 atoms): 10 s on 4 vCPUs (AMD EPYC).", "r²SCAN single point, 4 runs (9 atoms): from 9 s (192 k-points, light settings) to 23 s (540 k-points) on 4 vCPUs (Intel Xeon), summing to 58 s.", "r²SCAN relaxation (9 atoms, 240 k-points, 5 steps): 11 s on 16 vCPUs (Intel Xeon).", "r²SCAN single point with band energies (9 atoms, 288 k-points, bands at 192 k-points): 12 s on 16 vCPUs (AMD EPYC).", "Together these used 11 vCPU-minutes."]}}